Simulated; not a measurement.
{"formula": "Sc3Zr", "space_group": "Pmm2", "property": "relaxed structure and formation energy", "method": {"name": "r²SCAN", "program": "dft", "known_error": "On alloys and other crystals with few anions or none in our tests, it missed measured formation enthalpies by 0.05 eV per atom and volumes by 1.5% on average. Its competing phases and elements may have used any of our builds. Put on one zero, their energies agreed within 0.13 meV per atom in nine of ten, but about one magnetic run in fifty ended in another state."}, "notes": ["A learned potential took the relaxation's first steps, and DFT finished it. No distortion of lower symmetry was looked for, except any that an order of spins or orbitals brings, so the crystal may be unstable against one.", "The hull is built from a list of measured and predicted phases of these elements, in the same method. Most of those were relaxed by a learned potential and then loosely by DFT, which in a few left the potential's cell as it was.", "In our tests the cohesive energies of 22 transition metals missed by 0.4 eV per atom on average, and a compound carries its elements' errors in proportion.", "The states at the Fermi level are averaged over about 0.1 eV.", "A label such as Sc1 counts that element's sites, in the structure's order.", "The formation energy is relative to hcp Sc (ferromagnetic in r²SCAN, unlike the real metal; the moments lower that metal by about 40 meV per Sc atom) and ω-Zr (lower in r²SCAN than its usual form).", "r²SCAN can give a metal moments that are too large, or that the real one lacks, and can choose the wrong order."], "values": {"formation_energy_eV_per_atom": 0.02, "energy_above_hull_meV_per_atom": 26, "cohesive_energy_eV_per_atom": 4.42, "band_gap_eV": 0.0, "states_at_fermi_level_per_eV_per_atom": 1.18, "unenhanced_sommerfeld_coefficient_mJ_per_K2_per_mol_of_atoms": 2.77, "density_g_per_cm3": 3.86, "volume_Å3_per_atom": 24.33, "magnetic_order": "antiferromagnetic", "kind_of_order_is_decided_in_this_method": true, "net_moment_μB_per_formula_unit": 0.0, "dimensions_of_bonding": 3, "is_polar": true, "nearest_neighbours_Å": {"Sc–Zr": 3.2, "Sc–Sc": 3.22}, "neighbours": {"Sc1": "4 Zr at 3.20 Å and 8 Sc at 3.22 to 3.34 Å [anticuboctahedron]", "Sc2": "8 Sc (2 at 3.22, 4 at 3.23 and 2 at 3.28 Å) and 4 Zr (2 at 3.27 and 2 at 3.32 Å) [anticuboctahedron]", "Sc3": "2 Zr at 3.21 Å and 10 Sc at 3.23 to 3.34 Å [anticuboctahedron]", "Zr": "10 Sc at 3.20 to 3.32 Å and 2 Zr at 3.28 Å [anticuboctahedron]"}, "lowest_mixture_of_other_formulas": [{"formula": "Sc", "share_of_atoms": 0.719}, {"formula": "ScZr8", "space_group": "P6/mmm", "share_of_atoms": 0.281, "formation_energy_eV_per_atom": -0.02, "structure_is_by_analogy": true}], "energy_above_that_mixture_meV_per_atom": 26}, "structure": {"cell": {"a": 3.277, "b": 5.188, "c": 5.724}, "sites": [["Sc", "1a", 0, 0, 0], ["Sc", "1b", 0, 0.5, 0.3331], ["Sc", "1c", 0.5, 0, 0.509], ["Zr", "1d", 0.5, 0.5, 0.8383]], "relaxed_in": "r²SCAN", "before_relaxation": {"source": "a calculated one from the Alexandria database", "space_group": "Pmm2", "cell": {"a": 3.268, "b": 5.13, "c": 5.72}, "sites": [["Sc", "1a", 0, 0, 0], ["Sc", "1b", 0, 0.5, 0.3329], ["Sc", "1c", 0.5, 0, 0.5095], ["Zr", "1d", 0.5, 0.5, 0.8385]]}}, "notes_on_the_results": {"notes": ["Another structure of this formula, one from OQMD in space group Pmmn, lies 3 meV per atom above the crystal, which counts as a tie, and has nearly the same volume."]}, "run_times": {"relaxation_and_ground_state": ["The learned potential PET-MAD, first guess at the structure, which DFT may not use (4 atoms): 11 s on 4 vCPUs (Intel Xeon).", "r²SCAN single point, 22 runs: from 9 s (4 atoms, 320 k-points, light settings) to 75 s (8 atoms, 160 k-points, spin-polarised, light settings) on 4 vCPUs (Intel Xeon), summing to 13 min.", "r²SCAN single point, 4 runs (8 atoms, spin-polarised): from 57 s (189 k-points, light settings) to 1.9 min (180 k-points, light settings) on 16 vCPUs (Intel Xeon), summing to 5.4 min.", "r²SCAN relaxation, 3 runs (4 atoms, spin-polarised, 5 steps): from 34 s (400 k-points) to 1.7 min (2,112 k-points) on 16 vCPUs (Intel Xeon), summing to 3.9 min.", "r²SCAN single point with band energies (8 atoms, 1,056 k-points, bands at 214 k-points, spin-polarised): 2.4 min on 16 vCPUs (Intel Xeon).", "Together these used 4.0 vCPU-hours."]}}